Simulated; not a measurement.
{"formula": "C7H13NO4", "space_group": "Pc", "property": "electric field gradients and quadrupole couplings", "method": {"name": "r²SCAN+rVV10", "program": "dft", "known_error": "In our tests on 74 crystals, 83 quadrupole couplings of various elements lay typically 10% from the measured ones, and within 25% four times in five, though small ones can be far off."}, "notes": ["The gradients are for atoms at rest. Vzz is the tensor's principal value of largest size. A coupling is the size of eQVzz/h, for the isotope's tabulated quadrupole moment Q (Stone, IAEA, INDC(NDS)-0833, 2021). A site's number counts its element's sites in the structure's order.", "Our tests had no ²H, and no ¹⁴N in a molecule. Where water or a CH₃, NH₃ or NH₄ group turns, a measured coupling is an average, and can be far smaller.", "The remaining notes are on the crystal's structure and ground state.", "In a crystal of molecules, the gap in r²SCAN+rVV10 was typically 35 to 45% narrower than by G₀W₀ in our tests."], "caution": "Some of these results are doubtful; see the notes after them.", "values": {"sites": {"C1": {"Vzz_1e21_V_per_m2": 3.96, "asymmetry": 0.21}, "C2": {"Vzz_1e21_V_per_m2": 2.7, "asymmetry": 0.46}, "C3": {"Vzz_1e21_V_per_m2": -4.29, "asymmetry": 0.83}, "C4": {"Vzz_1e21_V_per_m2": 3.34, "asymmetry": 0.23}, "C5": {"Vzz_1e21_V_per_m2": 4.09, "asymmetry": 0.24}, "C6": {"Vzz_1e21_V_per_m2": 0.82, "asymmetry": 0.67}, "C7": {"Vzz_1e21_V_per_m2": 3.84, "asymmetry": 0.45}, "H1": {"Vzz_1e21_V_per_m2": 2.66, "asymmetry": 0.03, "isotope": "2H", "quadrupole_coupling_size_MHz": 0.184, "highest_NQR_line_MHz": 0.139}, "H2": {"Vzz_1e21_V_per_m2": 2.54, "asymmetry": 0.07, "isotope": "2H", "quadrupole_coupling_size_MHz": 0.175, "highest_NQR_line_MHz": 0.135}, "H3": {"Vzz_1e21_V_per_m2": 3.7, "asymmetry": 0.13, "isotope": "2H", "quadrupole_coupling_size_MHz": 0.256, "highest_NQR_line_MHz": 0.2}, "H4": {"Vzz_1e21_V_per_m2": 2.56, "asymmetry": 0.05, "isotope": "2H", "quadrupole_coupling_size_MHz": 0.177, "highest_NQR_line_MHz": 0.135}, "H5": {"Vzz_1e21_V_per_m2": 2.66, "asymmetry": 0.06, "isotope": "2H", "quadrupole_coupling_size_MHz": 0.184, "highest_NQR_line_MHz": 0.141}, "H6": {"Vzz_1e21_V_per_m2": 2.62, "asymmetry": 0.09, "isotope": "2H", "quadrupole_coupling_size_MHz": 0.181, "highest_NQR_line_MHz": 0.14}, "H7": {"Vzz_1e21_V_per_m2": 2.68, "asymmetry": 0.06, "isotope": "2H", "quadrupole_coupling_size_MHz": 0.185, "highest_NQR_line_MHz": 0.141}, "H8": {"Vzz_1e21_V_per_m2": 2.7, "asymmetry": 0.02, "isotope": "2H", "quadrupole_coupling_size_MHz": 0.187, "highest_NQR_line_MHz": 0.141}, "H9": {"Vzz_1e21_V_per_m2": 2.77, "asymmetry": 0.04, "isotope": "2H", "quadrupole_coupling_size_MHz": 0.192, "highest_NQR_line_MHz": 0.146}, "H10": {"Vzz_1e21_V_per_m2": 2.85, "asymmetry": 0.03, "isotope": "2H", "quadrupole_coupling_size_MHz": 0.197, "highest_NQR_line_MHz": 0.149}, "H11": {"Vzz_1e21_V_per_m2": 2.71, "asymmetry": 0.07, "isotope": "2H", "quadrupole_coupling_size_MHz": 0.187, "highest_NQR_line_MHz": 0.144}, "H12": {"Vzz_1e21_V_per_m2": 3.05, "asymmetry": 0.18, "isotope": "2H", "quadrupole_coupling_size_MHz": 0.211, "highest_NQR_line_MHz": 0.168}, "H13": {"Vzz_1e21_V_per_m2": 2.64, "asymmetry": 0.07, "isotope": "2H", "quadrupole_coupling_size_MHz": 0.182, "highest_NQR_line_MHz": 0.14}, "O1": {"Vzz_1e21_V_per_m2": -18.1, "asymmetry": 0.99, "isotope": "17O", "quadrupole_coupling_size_MHz": 11.2, "highest_NQR_line_MHz": 2.96}, "O2": {"Vzz_1e21_V_per_m2": -16.3, "asymmetry": 0.95, "isotope": "17O", "quadrupole_coupling_size_MHz": 10.1, "highest_NQR_line_MHz": 2.69}, "O3": {"Vzz_1e21_V_per_m2": 17.6, "asymmetry": 0.94, "isotope": "17O", "quadrupole_coupling_size_MHz": 10.9, "highest_NQR_line_MHz": 2.91}, "O4": {"Vzz_1e21_V_per_m2": -14.0, "asymmetry": 0.42, "isotope": "17O", "quadrupole_coupling_size_MHz": 8.65, "highest_NQR_line_MHz": 2.51}, "N": {"Vzz_1e21_V_per_m2": -7.0, "asymmetry": 0.38, "Vzz_axis": "at 89° to the line to its nearest atom, an H", "isotope": "14N", "quadrupole_coupling_size_MHz": 3.46, "highest_NQR_line_MHz": 2.92}}}, "structure": {"cell": {"a": 7.155, "b": 6.902, "c": 8.997, "beta": 118.18}, "sites": [["C", "2a", 0, 0.0335, 0], ["C", "2a", 0.1093, 0.226, 0.0779], ["C", "2a", 0.2724, 0.201, 0.5507], ["C", "2a", 0.3072, 0.2677, 0.0593], ["C", "2a", 0.4588, 0.0966, 0.1122], ["C", "2a", 0.7065, 0.3828, 0.5109], ["C", "2a", 0.8528, 0.4489, 0.0897], ["H", "2a", 0.1581, 0.2148, 0.2123], ["H", "2a", 0.1927, 0.3016, 0.4457], ["H", "2a", 0.2082, 0.2184, 0.8172], ["H", "2a", 0.3915, 0.2751, 0.6641], ["H", "2a", 0.3905, 0.3897, 0.142], ["H", "2a", 0.5, 0.0502, 0.2406], ["H", "2a", 0.6028, 0.1392, 0.1076], ["H", "2a", 0.5435, 0.435, 0.4609], ["H", "2a", 0.7276, 0.3161, 0.4103], ["H", "2a", 0.7335, 0.2761, 0.6085], ["H", "2a", 0.8502, 0.0265, 0.0046], ["H", "2a", 0.9428, 0.4568, 0.9056], ["H", "2a", 0.966, 0.0171, 0.8683], ["O", "2a", 0.127, 0.1228, 0.6004], ["O", "2a", 0.2542, 0.3291, 0.8936], ["O", "2a", 0.3647, 0.0595, 0.4954], ["O", "2a", 0.8679, 0.3701, 0.219], ["N", "2a", 0.9615, 0.3861, 0.0116]], "relaxed_in": "r²SCAN+rVV10", "starting_structure": "a measured one from the Crystallography Open Database"}, "ground_state": {"method": "r²SCAN+rVV10", "program": "dft", "energy_above_hull_meV_per_atom": 185, "magnetic_order": "none"}, "notes_on_the_results": {"notes": ["By Löwdin's projections, N's p orbital along the axis of Vzz holds 1.60 electrons, and the two across it 1.24 each on average. These counts move charge from anions to cations, so they compare only between sites with like neighbours, and to about 0.03 electron. In our tests such counts followed large changes of a gradient, but not always those of about 10%.", "Where the asymmetry is near 1, Vzz's sign and axis say little.", "The remaining notes are on the crystal's structure and ground state.", "Its volume ends 8% smaller than in the measured structure from which it began. The calculation leaves out thermal and zero-point expansion."]}, "run_times": {"this_property": ["r²SCAN+rVV10 single point with electric field gradients (50 atoms, 96 k-points): 27 s on 16 vCPUs (Intel Xeon).", "r²SCAN+rVV10 single point (50 atoms, 96 k-points): 38 s on 16 vCPUs (Intel Xeon).", "Together these used 17 vCPU-minutes."]}}